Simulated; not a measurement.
{"formula": "Ti2CoNi", "space_group": "P4/mmm", "property": "electric field gradients and quadrupole couplings", "method": {"name": "r²SCAN", "program": "our DFT code", "known_error": "In our tests on 74 crystals, none a known magnet or with a U, 83 quadrupole couplings lay typically 10% from the measured ones, but small ones can be far off, and in four salts with nearly degenerate d orbitals Fe's Mössbauer splittings were mostly 1.6 to 3 times too large."}, "notes": ["The gradients are for atoms at rest. Vzz is the tensor's principal value of largest size. A coupling is the size of eQVzz/h, for the isotope's tabulated quadrupole moment Q (Stone, IAEA, INDC(NDS)-0833, 2021).", "The gradient at Ni is less sure than the known error says. In our repeats of gradients over 0.3 × 10²¹ V/m² that passed our other checks, our DFT code's and VASP's sizes differed by over a quarter at 17 of 48 sites of Ni and 12 of 44 of Ir, against 4% of all others.", "The remaining notes are on the crystal's structure and ground state.", "r²SCAN puts the magnetic metals Cr, Fe and Co too low in energy beside many of their compounds, so one that has been made can seem unstable, most of all where that element is among its competing phases.", "r²SCAN can give a metal moments that are too large, or that the real one lacks, and can choose the wrong order."], "caution": "Some of these results are doubtful; see the notes after them.", "structure": {"cell": {"a": 4.238, "c": 2.977}, "sites": [["Ti", "2e", 0, 0.5, 0.5], ["Co", "1a", 0, 0, 0], ["Ni", "1c", 0.5, 0.5, 0]], "relaxed_in": "r²SCAN", "starting_structure": "a calculated one from the Alexandria database"}, "values": {"sites": {"Ti": {"Vzz_1e21_V_per_m2": -0.5, "asymmetry": 0.28, "isotope": "49Ti", "quadrupole_coupling_size_MHz": 3.0, "highest_NQR_line_MHz": 0.638}, "Co": {"Vzz_1e21_V_per_m2": -1.31, "asymmetry": 0.52, "Vzz_axis": "along c", "isotope": "59Co", "quadrupole_coupling_size_MHz": 13.3, "highest_NQR_line_MHz": 2.78}, "Ni": {"Vzz_1e21_V_per_m2": -0.81, "asymmetry": 0.37, "isotope": "61Ni", "quadrupole_coupling_size_MHz": 3.19, "highest_NQR_line_MHz": 1.63}}}, "ground_state": {"method": "r²SCAN", "program": "our DFT code", "energy_above_hull_meV_per_atom": 47, "magnetic_order": "antiferromagnetic"}, "notes_on_the_results": {"notes": ["By Löwdin's projections, Co's d orbitals hold 7.79 electrons, and dxy + dx²−y² − (dxz + dyz)/2 − dz² is 0.00, with z along the axis of Vzz. These counts move charge from anions to cations, so they compare only between sites with like neighbours, and to about 0.03 electron. A positive imbalance makes Vzz more positive, but uneven p orbitals, which aren't counted, often outweigh it.", "At Ti and Ni, a coarser mesh of k-points may change the gradient by up to a quarter, or by 0.04 × 10²¹ V/m² where it is small.", "The gradients are those of the magnetic state, whose order, uneven filling of the orbitals or slight distortion can give a site a gradient or an asymmetry that the structure's symmetry forbids. Where it makes a site's atoms differ, the largest is given. Vzz runs from −0.50 to +0.26 at Ti. An NQR line leaves out the hyperfine field of that order, which would split it.", "The remaining notes are on the crystal's structure and ground state.", "Another structure of this formula, one from the Materials Project in space group P4/mmm too but with its atoms arranged differently, lies 8 meV per atom below the crystal."]}, "run_times": {"this_property": ["Our DFT code, r²SCAN single point with electric field gradients, 2 runs (8 atoms, spin-polarised): 56 s (1,728 k-points) and 57 s (3,640 k-points) on 16 vCPUs (Intel Xeon).", "Our DFT code, r²SCAN single point (8 atoms, 1,920 k-points, spin-polarised): 59 s on 16 vCPUs (Intel Xeon).", "Together these used 46 vCPU-minutes."]}}